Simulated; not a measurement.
{"title": "Cl₂ breaking the last Ge–Ge back bond of (*Ge)GeCl₃, on Ge(100)-(2×1), with one Cl on each dimer atom (after 2 Cl₂)", "sort": "cleavage of the last back bond", "process": "chemical etching, by neutral molecules or atoms in a vacuum, with no ions, light or solvent", "equation": "(*Ge)GeCl₃ + Cl₂(g) → *GeCl + GeCl₄(g)", "notation": "A star marks an atom that is bound to the rest of the solid, a dot a dangling bond, and (g) one molecule or atom in the gas.", "surface": "Ge(100)-(2×1), with one Cl on each dimer atom. The surface had already been through (*Ge)₂(*GeCl)GeCl + Cl₂(g) → (*Ge)₂GeCl₂ + *GeCl₂. Then came (*Ge)₂GeCl₂ + Cl₂(g) → (*Ge)GeCl₃ + *GeCl. Each earlier step gave the lowest such product that a search found, whatever its barrier.", "molecules": ["Cl₂, chlorine"], "series": [{"series": "A molecule breaks one of a surface atom's bonds (the proton's relay: none; the surface: Ge(100)-(2×1), with one Cl on each dimer atom; the site: 1; the bond: to *Ge (a back bond); the atom's end groups: Cl₃; the atom's bonds to the solid: 1; the earlier steps: 2 × Cl₂)", "what_changes": "the etchant", "here": "Cl₂"}, {"series": "A molecule breaks one of a surface atom's bonds (the etchant: Cl₂; the proton's relay: none; the atom's end groups: Cl₃; the atom's bonds to the solid: 1; the earlier steps: 2 × Cl₂; the kind of bond: one to the solid)", "what_changes": "the surface and its site", "here": "Ge(100)-(2×1), with one Cl on each dimer atom; site 1; (*Ge)GeCl₃; bond to *Ge (a back bond)"}, {"series": "A molecule breaks one of a surface atom's bonds (the etchant: Cl₂; the proton's relay: none; the surface: Ge(100)-(2×1), with one Cl on each dimer atom; the site: 1; the atom's end groups at first: Cl; the kind of bond: one to the solid; the earlier steps' gas: Cl₂)", "what_changes": "the number of earlier steps on that atom, and where an atom has unlike bonds the one that breaks", "here": "2, (*Ge)GeCl₃, bond to *Ge (a back bond)"}, {"series": "A molecule breaks one of a surface atom's bonds (the etchant: X₂; the proton's relay: none; the surface: Ge(100)-(2×1), with one X on each dimer atom; the site: 1; the bond: to *Ge (a back bond); the atom's end groups: X₃; the atom's bonds to the solid: 1; the earlier steps: 2 × X₂)", "what_changes": "the halogen X", "here": "Cl"}], "method": {"slab": "The slab was cut from the bulk crystal, with 7 atomic layers and an H-capped back. The lowest 2 layers and their H are held. For this record DFT relaxed all but the 32 held atoms of the slab's 84 (Ge₅₆H₁₆Cl₁₂), in a periodic cell of 11.31 by 11.31 Å at 90° (1.28 nm²) that is 25 Å high.", "dft": "Plane-wave PAW DFT, with a cutoff of 510 eV (around which the plane waves fade out), a 2×2 mesh of k-points shifted from Γ by 0.5 and 0.5 of a step, Gaussian smearing of 0.01 eV and a dipole correction. Each gas is one molecule in a box, at the same cutoff. Structures were converged on r²SCAN+rVV10's own forces, to 0.03 eV/Å unless a doubt says otherwise, by our optimiser, in which a learned potential only chooses the next point. Each energy is then a single point with a search for lower electronic states, magnetic ones included. The values in HSE06-D3(BJ), rev-vdW-DF2, RPBE and ωB97M-V are such single points on r²SCAN+rVV10's structures, and not those methods' own minima or saddles. RPBE has no dispersion term, so can put a state that dispersion binds, as it does a large adsorbed molecule, far too high.", "search": "Paths were searched with the potential PET-MAD (PET-MAD-S 1.6, learned from r²SCAN without spin), with D3(BJ) added. From 1 choice of reacting atoms it relaxed 80 poses with the bonds half made, tried to climb from 14 of them to saddles, and drove the bonds from 26 other starts, and found 0 paths. A path, or another reaction altogether, may exist. Beside those counts, a second search from 33 new starts, with another learned potential, offered DFT no further path. Paths that begin after some other reaction were refused. That was so for 7 of the first search's tries, so another reaction may come first. The lowest product was also sought by a second search, from new starts. In a further try DFT led the etchant to the bond along 1 open line, which PET-MAD had helped to choose. On a line, one of the etchant's atoms was held near points 0.2 Å apart while the rest relaxed roughly, and was then let go. Saddles were sought freely from the humps of any line that ended as asked. Of 1 start, none gave the step's new bonds with no other change, and 1 took the etchant to another atom or bond.", "zero_point_terms": "They are harmonic, from the vibrations of 10 atoms at and around the reacting bonds, with all the others held.", "warnings": "The optimiser's points go through the program's interface for dynamics, which can warn of a trajectory's energy whenever the search jumps to an unrelated structure. A real change of electronic state at a given structure shows against its single point, and is then listed as a doubt."}, "known_errors": ["Where 17 saddles from the same search were set against experiments, mostly for small molecules on silicon and metals, r²SCAN+rVV10's energy from the gas was off by 0.38 eV on average (70% of their mean size), and too low in 16. Against seven measured activation energies of eliminations from silanes, halodisilanes and germanes in the gas, r²SCAN+rVV10 with zero-point terms was off by 0.18 eV on average (8%), and missed our mark on the changes between like reactions (0.28 eV off, or about 100% of their mean size). On those molecules ωB97M-V (7%) and CCSD(T) (5%) met our marks. The highest step of one atom's removal didn't predict the measured activation energies of eight whole etches of Si and SiO₂, and missed our mark. Three of those, all by halogens or their atoms, had a stage for which no path to a stable product was found, and the other five were off by 0.8 eV on average (about 80%).", "In a random 44 steps with a whole barrier, a harder search from another seed moved that by a mean 0.04 eV (3%), and lowered no highest saddle by over 0.05 eV, but in two it found only a barrier 0.3 or 0.5 eV (5 or 48%) higher. Of eight with a partial or stray path, it lowered one by 1.05 eV (75% of those barriers' mean). Of 11 with no barrier, it gave a saddle in one. ", "Energies are electronic ones, extrapolated to no smearing, with no zero-point, thermal or entropy terms and no spin–orbit coupling. They hold for this slab and coverage, and the slab's size wasn't varied for this case.", "A surface that earlier steps prepared may not be in its lowest form. ", "The earlier steps leave the group in a pit, where its neighbours' new atoms can press on it, and its leaving relieves that strain. "], "doubts": ["In this step both of the molecule's halves form new bonds. A step in which one atom is taken and the rest escapes as a radical wasn't searched, and may be easier.", "Some of these results are doubtful; see the notes after them."], "reacting_bonds": {"mechanism_searched": "The reacting Ge atom gains Cl, and the Ge atom from which it parts gains Cl.", "where_the_product's_search_began": "directly", "bonds_to_form": ["Ge49–Cl85", "Ge42–Cl86"], "bonds_to_break": ["Cl85–Cl86", "Ge49–Ge42"]}, "outcome": "No path for this step was found, so the barrier is unknown. The search ended thus: “The search with the potential found no path.” The product is the lowest that a separate search with the potential found, relaxed by DFT.", "values": [{"quantity": "barrier", "definition": "No path was found.", "eV": null}, {"quantity": "reaction energy", "definition": "The energy of the products apart less that of the reactants apart. It's negative where the step releases energy.", "eV": {"r²SCAN+rVV10": -3.1, "HSE06-D3(BJ)": -2.92, "rev-vdW-DF2": -2.78, "RPBE": -3.9, "ωB97M-V": -3.0}, "agreement": "The slab's 4 methods with dispersion agree on the sign, and span 0.32 eV, or 10% of r²SCAN+rVV10's value. RPBE, without dispersion, has the same sign as r²SCAN+rVV10.", "zero_point_term_to_add_eV": {"r²SCAN+rVV10": 0.03}}], "states": {"about": "All of these are r²SCAN+rVV10's, unless a key names another method. An atom's number is its place in the cell, and a bonded neighbour is any atom within about 1.3 times the sum of the covalent radii, which at a saddle can be a mere contact. Bader's charges are left out where their basins were doubtful, and on a slab with covalent bonds between like atoms, where their signs can mislead. Löwdin's are on another scale, and are too positive by the electrons that their orbitals miss, as their mean shows. A slab's gap and edges are those of the whole thin slab at its k-points, surface states and underside included, so they aren't the material's own. Those points omit Γ, so they can overstate even the slab's gap, and serve only to compare states. Where a molecule has no bound empty level, its LUMO is a state of its box. The dipole is the whole cell's, and is positive where its positive end is on top.", "in_order": [{"state": "the surface before the step", "is": "a minimum", "lengths_Å": {"Ge49–Ge42": 2.56}, "bonded_neighbours_Å": {"Ge42": "Ge50 2.49, Ge37 2.52, Ge34 2.54, Ge49 2.56", "Ge49": "Cl83 2.16, Cl73 2.19, Cl81 2.19, Ge42 2.56"}, "loewdin_charges_e": {"Ge42": 0.05, "Ge49": 0.73, "mean of all atoms": 0.03}, "gap_eV": {"r²SCAN+rVV10": 1.32, "HSE06-D3(BJ)": 1.73}, "band_edges_from_the_vacuum_eV": {"r²SCAN+rVV10": {"highest_filled": -6.62, "lowest_empty": -5.3}, "HSE06-D3(BJ)": {"highest_filled": -6.87, "lowest_empty": -5.14}}, "dipole_e_Å": -1.26}, {"state": "the arriving gas", "is": "a molecule of Cl₂", "lengths_Å": {"Cl85–Cl86": 1.99}, "bonded_neighbours_Å": {"Cl85": "Cl86 1.99", "Cl86": "Cl85 1.99"}, "loewdin_charges_e": {"Cl85": 0.05, "Cl86": 0.05, "mean of all atoms": 0.05}, "homo_lumo_gap_eV": {"r²SCAN+rVV10": 3.47, "HSE06-D3(BJ)": 4.75}}, {"state": "the surface after the step", "is": "a minimum", "lengths_Å": {"Ge42–Cl86": 2.18}, "bonded_neighbours_Å": {"Ge42": "Cl86 2.18, Ge37 2.41, Ge50 2.42, Ge34 2.45", "Cl86": "Ge42 2.18"}, "loewdin_charges_e": {"Ge42": 0.25, "Cl86": -0.2, "mean of all atoms": 0.03}, "gap_eV": {"r²SCAN+rVV10": 1.42, "HSE06-D3(BJ)": 1.83}, "band_edges_from_the_vacuum_eV": {"r²SCAN+rVV10": {"highest_filled": -6.49, "lowest_empty": -5.07}, "HSE06-D3(BJ)": {"highest_filled": -6.76, "lowest_empty": -4.93}}, "dipole_e_Å": -1.18}, {"state": "the leaving gas", "is": "a molecule of GeCl₄", "lengths_Å": {"Ge49–Cl85": 2.11}, "bonded_neighbours_Å": {"Ge49": "Cl85 2.11, Cl73 2.11, Cl81 2.11, Cl83 2.12", "Cl85": "Ge49 2.11"}, "loewdin_charges_e": {"Ge49": 1.06, "Cl85": -0.19, "mean of all atoms": 0.06}, "homo_lumo_gap_eV": {"r²SCAN+rVV10": 5.29, "HSE06-D3(BJ)": 6.33}}]}, "structures": {"about": "Positions in Å of the reacting groups and the atoms that hold them, with the vacuum along +z. The minima and saddles are r²SCAN+rVV10's. The slab is periodic in its plane, so two bonded atoms may be printed a cell apart.", "the surface before the step": "Ge34 5.71 8.43 12.85; Ge37 8.44 5.68 12.65; Ge42 7.22 7.06 14.37; Ge49 6.53 6.53 16.78; Ge50 9.28 8.07 15.34; Cl73 6.12 8.67 17.02; Cl81 8.44 6.00 17.69; Cl83 5.21 5.77 18.31", "the surface after the step": "Ge34 5.64 8.47 12.64; Ge37 8.56 5.65 12.40; Ge42 7.34 7.16 13.83; Ge50 9.09 8.04 15.24; Cl86 6.68 5.65 15.26"}, "notes_on_the_results": {"doubts": ["The layer is crowded, with a Cl of the reacting atom 3.14 Å from another atom's, and the energies include that strain or its relief."]}, "run_times": ["search for the lowest product with the learned potential PET-MAD and D3(BJ), 4 runs (82 to 86 atoms): 197 to 345 s each on 16 vCPUs (AMD EPYC).", "r²SCAN+rVV10 relaxation, with the learned potential PET-MAD choosing the steps, 14 runs (80 to 86 atoms): 44 to 146 s each on 16 vCPUs (AMD EPYC, Intel Xeon).", "r²SCAN+rVV10 single point, with a search for lower electronic states, 14 runs (80 to 86 atoms): 85 to 160 s each on 16 vCPUs (AMD EPYC).", "r²SCAN+rVV10 relaxation of a molecule in the DFT code, with the learned potential PET-MAD choosing the steps, 3 runs (2 to 5 atoms): 10 to 19 s each on 8 vCPUs (AMD EPYC).", "r²SCAN+rVV10 single point of a molecule in the DFT code, with a search for lower electronic states, 3 runs (2 to 5 atoms): 13 to 18 s each on 8 vCPUs (AMD EPYC).", "relaxations with the learned potential PET-MAD and D3(BJ) (84 atoms): 212 s on 8 vCPUs (AMD EPYC).", "search for the step's paths with the learned potential PET-MAD and D3(BJ), 2 runs (86 atoms): 2,258 to 5,519 s each on 16 vCPUs (AMD EPYC, Intel Xeon).", "starts for a second search with the learned potential PET-MAD and D3(BJ), 2 runs (86 atoms): 209 to 287 s each on 8 vCPUs (AMD EPYC, Intel Xeon).", "searches for saddles and their ends with a learned potential, and not DFT, 2 runs (86 atoms): 82 to 165 s each on one shared H100.", "first guesses at the step's saddles with the learned potential PET-MAD and D3(BJ) (86 atoms): 251 s on 16 vCPUs (Intel Xeon).", "relaxations with a learned potential, and not DFT (81 atoms): 7 s on one shared H100.", "checks of the proposed structures with the learned potential PET-MAD and D3(BJ) (86 atoms): 32 s on 8 vCPUs (Intel Xeon).", "rev-vdW-DF2 single point of a molecule in the DFT code, with a search for lower electronic states, 2 runs (2 to 5 atoms): 9 to 12 s each on 8 vCPUs (AMD EPYC).", "RPBE single point of a molecule in the DFT code, with a search for lower electronic states, 2 runs (2 to 5 atoms): 5 to 7 s each on 8 vCPUs (AMD EPYC).", "HSE06-D3(BJ) single point of a molecule in the DFT code, with a search for lower electronic states, 2 runs (2 to 5 atoms): 9 to 16 s each on 8 vCPUs (AMD EPYC).", "ωB97M-V single point of a molecule in the DFT code, with a search for lower electronic states, 2 runs (2 to 5 atoms): 19 to 30 s each on 8 vCPUs (AMD EPYC).", "rev-vdW-DF2 single point, with a search for lower electronic states, 5 runs (81 to 86 atoms): 59 to 190 s each on 16 vCPUs (AMD EPYC).", "RPBE single point, with a search for lower electronic states, 5 runs (81 to 86 atoms): 54 to 102 s each on 16 vCPUs (AMD EPYC).", "HSE06-D3(BJ) single point, with a search for lower electronic states, 4 runs (81 to 86 atoms): 21 to 24 s each on one H200.", "ωB97M-V single point, with a search for lower electronic states, 3 runs (81 to 86 atoms): 47 to 69 s each on one H200.", "r²SCAN+rVV10 force constants by finite differences in the DFT code, 5 runs (81 to 86 atoms): 297 to 1,208 s each on 16 vCPUs (AMD EPYC).", "r²SCAN+rVV10 force constants by finite differences in the DFT code, 2 runs (2 to 5 atoms): 23 to 77 s each on 8 vCPUs (AMD EPYC).", "single points on a second search's paths with the learned potential PET-MAD and D3(BJ) (86 atoms): 107 s on 4 vCPUs (AMD EPYC).", "r²SCAN+rVV10 search for saddles and their ends in the DFT code, with the learned potential PET-MAD choosing the steps (86 atoms): 1,061 s on 16 vCPUs (AMD EPYC).", "HSE06-D3(BJ) single point, with a search for lower electronic states (86 atoms): 24 s on one H100.", "search for open lines to the bond with the learned potential PET-MAD and D3(BJ) (86 atoms): 656 s on 16 vCPUs (AMD EPYC).", "r²SCAN+rVV10 search for a direct attack in the DFT code, with the learned potential PET-MAD choosing the steps (86 atoms): 1,391 s on 16 vCPUs (AMD EPYC)."]}